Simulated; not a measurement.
{"series": "on amorphous SiO₂ with 4.1 OH per nm²: first M(OMe)₄ binds at O–H and loses OMe as MeOH; and in this step the grafted group loses OMe as MeOH to another O–H", "what_changes": "the central atom M", "about": "These values are gathered from the members' own records, and the series may have further members that aren't given here. A pair of members is compared in the methods that have both. The methods disagree on it if two put it in opposite orders, each by more than any stated margin, and it's otherwise too close to tell if one is within that margin. Signs are counted likewise. A percentage is null where the mean size is within the margin. Agreement between methods doesn't show that they're right.", "quantities": [{"quantity": "the barrier from the lowest earlier minimum on the surface to the saddle, in eV", "methods_and_checks": ["Plane-wave PAW DFT on slabs in VASP 6.6.1, with no zero-point terms. A learned potential proposed the structures, r²SCAN+rVV10 converged them, and any other method is a single point on those. This sort of step missed our check against measurements. Against 4 measured apparent activation energies, of silanes with silica's OH and of water with Al–CH₃, with zero-point terms added, r²SCAN+rVV10 was off by 0.27 eV on average (31% of their mean size), and too low in 2. On the same structures the error was 0.26 eV (30%) in HSE06-D3(BJ), 0.28 eV (33%) in rev-vdW-DF2, 0.48 eV (56%) in RPBE. Of 5 differences over 0.3 eV between those cases, r²SCAN+rVV10 had the right sign in 3, and was off by 0.45 eV (55%) on average. One reference was measured in supercritical CO₂, and one is our slope through two measured rates. No barrier of a metal precursor, or on a nitride, was checked. As a rough test of energies, one molecule's ligand exchanges in r²SCAN+rVV10 released this share of a whole cycle's measured heat, which includes the film's condensation: 72% for Al₂O₃. These checks, and any counts of repeated searches, are from calculations in our DFT code, another code. On our DFT code's structures for 81 cases, VASP's barriers and energies differed from that code's by a mean 0.016 eV in r²SCAN+rVV10 (1.4% of their mean size), by 0.009 eV or less in HSE06-D3(BJ) and RPBE (under 1%), and by 0.031 eV in rev-vdW-DF2 (3%). In the 38 quickest of 64 cases that were repeated whole, r²SCAN+rVV10's values differed by a median 0.013 eV (1%). But three of those searches ended with another path or site, and had values up to fourfold, or 1.5 eV, apart. RPBE has no dispersion term, so can put a state that dispersion binds, as it does a large adsorbed molecule, far too high. The methods' agreement is therefore also counted without it. A value “on a cluster” is a hybrid's on the slab, corrected to the named method on a cluster that is cut from it, and so isn't independent of that hybrid's."], "members": [{"member": "Si", "note": "Its first exchange was kept to paired silanols, and so may be at another site than that exchange's own record has. It lies at whichever site of one amorphous patch its own search chose, so a difference from another member can be that of their sites.", "r²SCAN+rVV10": 1.12, "CCSD(T) on a cluster": 1.37, "HSE06-D3(BJ)": 1.27, "rev-vdW-DF2": 1.08, "RPBE": 1.54, "ωB97M-V on a cluster": 1.34}, {"member": "Sn", "note": "Its first exchange was kept to paired silanols, and so may be at another site than that exchange's own record has. It lies at whichever site of one amorphous patch its own search chose, so a difference from another member can be that of their sites.", "r²SCAN+rVV10": 0.51, "CCSD(T) on a cluster": 0.67, "HSE06-D3(BJ)": 0.6, "rev-vdW-DF2": 0.51, "RPBE": 0.6, "ωB97M-V on a cluster": 0.67}, {"member": "Ti", "note": "Its first exchange was kept to paired silanols, and so may be at another site than that exchange's own record has. It lies at whichever site of one amorphous patch its own search chose, so a difference from another member can be that of their sites.", "r²SCAN+rVV10": 0.13, "CCSD(T) on a cluster": 0.35, "HSE06-D3(BJ)": 0.34, "rev-vdW-DF2": 0.23, "RPBE": 0.58, "ωB97M-V on a cluster": 0.39}], "agreement": {"margin": 0.03, "all methods but CCSD(T) on a cluster and RPBE and ωB97M-V on a cluster": {"on_each_member's_sign": {"agree": 3, "disagree": 0}, "on_each_pair's_order": {"agree": 3, "disagree": 0}}, "all methods": {"on_each_member's_sign": {"agree": 3, "disagree": 0}, "on_each_pair's_order": {"agree": 2, "disagree": 0, "too_close_to_tell": 1}}, "HSE06-D3(BJ) against r²SCAN+rVV10": {"on_each_member's_sign": {"agree": 3, "disagree": 0}, "on_each_pair's_order": {"agree": 3, "disagree": 0}, "mean_difference": 0.15, "mean_absolute_difference_as_percent_of_the_mean_size": 25.6, "mean_absolute_difference_in_changes_between_members_as_percent_of_their_mean_size": 12.1}, "rev-vdW-DF2 against r²SCAN+rVV10": {"on_each_member's_sign": {"agree": 3, "disagree": 0}, "on_each_pair's_order": {"agree": 3, "disagree": 0}, "mean_difference": 0.02, "mean_absolute_difference_as_percent_of_the_mean_size": 8.0, "mean_absolute_difference_in_changes_between_members_as_percent_of_their_mean_size": 14.1}, "CCSD(T) on a cluster against r²SCAN+rVV10": {"on_each_member's_sign": {"agree": 3, "disagree": 0}, "on_each_pair's_order": {"agree": 3, "disagree": 0}, "mean_difference": 0.21, "mean_absolute_difference_as_percent_of_the_mean_size": 35.8, "mean_absolute_difference_in_changes_between_members_as_percent_of_their_mean_size": 9.1}, "RPBE against r²SCAN+rVV10": {"on_each_member's_sign": {"agree": 3, "disagree": 0}, "on_each_pair's_order": {"agree": 2, "disagree": 0, "too_close_to_tell": 1}, "mean_difference": 0.32, "mean_absolute_difference_as_percent_of_the_mean_size": 54.5, "mean_absolute_difference_in_changes_between_members_as_percent_of_their_mean_size": 36.4}, "ωB97M-V on a cluster against r²SCAN+rVV10": {"on_each_member's_sign": {"agree": 3, "disagree": 0}, "on_each_pair's_order": {"agree": 3, "disagree": 0}, "mean_difference": 0.213, "mean_absolute_difference_as_percent_of_the_mean_size": 36.4, "mean_absolute_difference_in_changes_between_members_as_percent_of_their_mean_size": 10.1}}}, {"quantity": "the largest rise on the whole way from the reactants to the products, any desorption included, in eV", "methods_and_checks": ["Plane-wave PAW DFT on slabs in VASP 6.6.1, with no zero-point terms. A learned potential proposed the structures, r²SCAN+rVV10 converged them, and any other method is a single point on those. This sort of step missed our check against measurements. Against 4 measured apparent activation energies, of silanes with silica's OH and of water with Al–CH₃, with zero-point terms added, r²SCAN+rVV10 was off by 0.27 eV on average (31% of their mean size), and too low in 2. On the same structures the error was 0.26 eV (30%) in HSE06-D3(BJ), 0.28 eV (33%) in rev-vdW-DF2, 0.48 eV (56%) in RPBE. Of 5 differences over 0.3 eV between those cases, r²SCAN+rVV10 had the right sign in 3, and was off by 0.45 eV (55%) on average. One reference was measured in supercritical CO₂, and one is our slope through two measured rates. No barrier of a metal precursor, or on a nitride, was checked. As a rough test of energies, one molecule's ligand exchanges in r²SCAN+rVV10 released this share of a whole cycle's measured heat, which includes the film's condensation: 72% for Al₂O₃. These checks, and any counts of repeated searches, are from calculations in our DFT code, another code. On our DFT code's structures for 81 cases, VASP's barriers and energies differed from that code's by a mean 0.016 eV in r²SCAN+rVV10 (1.4% of their mean size), by 0.009 eV or less in HSE06-D3(BJ) and RPBE (under 1%), and by 0.031 eV in rev-vdW-DF2 (3%). In the 38 quickest of 64 cases that were repeated whole, r²SCAN+rVV10's values differed by a median 0.013 eV (1%). But three of those searches ended with another path or site, and had values up to fourfold, or 1.5 eV, apart. RPBE has no dispersion term, so can put a state that dispersion binds, as it does a large adsorbed molecule, far too high. The methods' agreement is therefore also counted without it. A value “on a cluster” is a hybrid's on the slab, corrected to the named method on a cluster that is cut from it, and so isn't independent of that hybrid's."], "members": [{"member": "Si", "note": "Its first exchange was kept to paired silanols, and so may be at another site than that exchange's own record has. It lies at whichever site of one amorphous patch its own search chose, so a difference from another member can be that of their sites.", "r²SCAN+rVV10": 1.12, "CCSD(T) on a cluster": 1.37, "HSE06-D3(BJ)": 1.27, "rev-vdW-DF2": 1.08, "RPBE": 1.54, "ωB97M-V on a cluster": 1.34}, {"member": "Sn", "note": "Its first exchange was kept to paired silanols, and so may be at another site than that exchange's own record has. It lies at whichever site of one amorphous patch its own search chose, so a difference from another member can be that of their sites.", "r²SCAN+rVV10": 0.92, "CCSD(T) on a cluster": 0.79, "HSE06-D3(BJ)": 0.75, "rev-vdW-DF2": 0.77, "RPBE": 0.6, "ωB97M-V on a cluster": 0.82}, {"member": "Ti", "note": "Its first exchange was kept to paired silanols, and so may be at another site than that exchange's own record has. It lies at whichever site of one amorphous patch its own search chose, so a difference from another member can be that of their sites.", "r²SCAN+rVV10": 0.82, "CCSD(T) on a cluster": 0.82, "HSE06-D3(BJ)": 0.75, "rev-vdW-DF2": 0.73, "RPBE": 0.58, "ωB97M-V on a cluster": 0.75}], "agreement": {"margin": 0.03, "all methods but CCSD(T) on a cluster and RPBE and ωB97M-V on a cluster": {"on_each_member's_sign": {"agree": 3, "disagree": 0}, "on_each_pair's_order": {"agree": 2, "disagree": 0, "too_close_to_tell": 1}}, "all methods": {"on_each_member's_sign": {"agree": 3, "disagree": 0}, "on_each_pair's_order": {"agree": 2, "disagree": 0, "too_close_to_tell": 1}}, "HSE06-D3(BJ) against r²SCAN+rVV10": {"on_each_member's_sign": {"agree": 3, "disagree": 0}, "on_each_pair's_order": {"agree": 2, "disagree": 0, "too_close_to_tell": 1}, "mean_difference": -0.03, "mean_absolute_difference_as_percent_of_the_mean_size": 13.6, "mean_absolute_difference_in_changes_between_members_as_percent_of_their_mean_size": 106.7}, "rev-vdW-DF2 against r²SCAN+rVV10": {"on_each_member's_sign": {"agree": 3, "disagree": 0}, "on_each_pair's_order": {"agree": 3, "disagree": 0}, "mean_difference": -0.0933, "mean_absolute_difference_as_percent_of_the_mean_size": 9.8, "mean_absolute_difference_in_changes_between_members_as_percent_of_their_mean_size": 36.7}, "CCSD(T) on a cluster against r²SCAN+rVV10": {"on_each_member's_sign": {"agree": 3, "disagree": 0}, "on_each_pair's_order": {"agree": 2, "disagree": 0, "too_close_to_tell": 1}, "mean_difference": 0.04, "mean_absolute_difference_as_percent_of_the_mean_size": 13.3, "mean_absolute_difference_in_changes_between_members_as_percent_of_their_mean_size": 126.7}, "RPBE against r²SCAN+rVV10": {"on_each_member's_sign": {"agree": 3, "disagree": 0}, "on_each_pair's_order": {"agree": 2, "disagree": 0, "too_close_to_tell": 1}, "mean_difference": -0.0467, "mean_absolute_difference_as_percent_of_the_mean_size": 34.3, "mean_absolute_difference_in_changes_between_members_as_percent_of_their_mean_size": 246.7}, "ωB97M-V on a cluster against r²SCAN+rVV10": {"on_each_member's_sign": {"agree": 3, "disagree": 0}, "on_each_pair's_order": {"agree": 3, "disagree": 0}, "mean_difference": 0.0167, "mean_absolute_difference_as_percent_of_the_mean_size": 13.6, "mean_absolute_difference_in_changes_between_members_as_percent_of_their_mean_size": 106.7}}}, {"quantity": "the reaction energy, in eV", "methods_and_checks": ["Plane-wave PAW DFT on slabs in VASP 6.6.1, with no zero-point terms. A learned potential proposed the structures, r²SCAN+rVV10 converged them, and any other method is a single point on those. This sort of step missed our check against measurements. Against 4 measured apparent activation energies, of silanes with silica's OH and of water with Al–CH₃, with zero-point terms added, r²SCAN+rVV10 was off by 0.27 eV on average (31% of their mean size), and too low in 2. On the same structures the error was 0.26 eV (30%) in HSE06-D3(BJ), 0.28 eV (33%) in rev-vdW-DF2, 0.48 eV (56%) in RPBE. Of 5 differences over 0.3 eV between those cases, r²SCAN+rVV10 had the right sign in 3, and was off by 0.45 eV (55%) on average. One reference was measured in supercritical CO₂, and one is our slope through two measured rates. No barrier of a metal precursor, or on a nitride, was checked. As a rough test of energies, one molecule's ligand exchanges in r²SCAN+rVV10 released this share of a whole cycle's measured heat, which includes the film's condensation: 72% for Al₂O₃. These checks, and any counts of repeated searches, are from calculations in our DFT code, another code. On our DFT code's structures for 81 cases, VASP's barriers and energies differed from that code's by a mean 0.016 eV in r²SCAN+rVV10 (1.4% of their mean size), by 0.009 eV or less in HSE06-D3(BJ) and RPBE (under 1%), and by 0.031 eV in rev-vdW-DF2 (3%). In the 38 quickest of 64 cases that were repeated whole, r²SCAN+rVV10's values differed by a median 0.013 eV (1%). But three of those searches ended with another path or site, and had values up to fourfold, or 1.5 eV, apart. RPBE has no dispersion term, so can put a state that dispersion binds, as it does a large adsorbed molecule, far too high. The methods' agreement is therefore also counted without it. A value “on a cluster” is a hybrid's on the slab, corrected to the named method on a cluster that is cut from it, and so isn't independent of that hybrid's."], "members": [{"member": "Si", "note": "Its first exchange was kept to paired silanols, and so may be at another site than that exchange's own record has. It lies at whichever site of one amorphous patch its own search chose, so a difference from another member can be that of their sites.", "r²SCAN+rVV10": 0.67, "CCSD(T) on a cluster": 0.67, "HSE06-D3(BJ)": 0.69, "rev-vdW-DF2": 0.65, "RPBE": 0.32, "ωB97M-V on a cluster": 0.69}, {"member": "Sn", "note": "Its first exchange was kept to paired silanols, and so may be at another site than that exchange's own record has. It lies at whichever site of one amorphous patch its own search chose, so a difference from another member can be that of their sites.", "r²SCAN+rVV10": 0.67, "HSE06-D3(BJ)": 0.59, "rev-vdW-DF2": 0.57, "RPBE": 0.23}, {"member": "Ti", "note": "Its first exchange was kept to paired silanols, and so may be at another site than that exchange's own record has. It lies at whichever site of one amorphous patch its own search chose, so a difference from another member can be that of their sites.", "r²SCAN+rVV10": 0.68, "CCSD(T) on a cluster": 0.73, "HSE06-D3(BJ)": 0.75, "rev-vdW-DF2": 0.73, "RPBE": 0.44, "ωB97M-V on a cluster": 0.73}], "agreement": {"margin": 0.03, "all methods but CCSD(T) on a cluster and RPBE and ωB97M-V on a cluster": {"on_each_member's_sign": {"agree": 3, "disagree": 0}, "on_each_pair's_order": {"agree": 0, "disagree": 0, "too_close_to_tell": 3}}, "all methods": {"on_each_member's_sign": {"agree": 3, "disagree": 0}, "on_each_pair's_order": {"agree": 0, "disagree": 0, "too_close_to_tell": 3}}, "HSE06-D3(BJ) against r²SCAN+rVV10": {"on_each_member's_sign": {"agree": 3, "disagree": 0}, "on_each_pair's_order": {"agree": 0, "disagree": 0, "too_close_to_tell": 3}, "mean_difference": 0.00333, "mean_absolute_difference_as_percent_of_the_mean_size": 8.4, "mean_absolute_difference_in_changes_between_members_as_percent_of_their_mean_size": null}, "rev-vdW-DF2 against r²SCAN+rVV10": {"on_each_member's_sign": {"agree": 3, "disagree": 0}, "on_each_pair's_order": {"agree": 0, "disagree": 0, "too_close_to_tell": 3}, "mean_difference": -0.0233, "mean_absolute_difference_as_percent_of_the_mean_size": 8.4, "mean_absolute_difference_in_changes_between_members_as_percent_of_their_mean_size": null}, "RPBE against r²SCAN+rVV10": {"on_each_member's_sign": {"agree": 3, "disagree": 0}, "on_each_pair's_order": {"agree": 0, "disagree": 0, "too_close_to_tell": 3}, "mean_difference": -0.343, "mean_absolute_difference_as_percent_of_the_mean_size": 51.0, "mean_absolute_difference_in_changes_between_members_as_percent_of_their_mean_size": null}, "CCSD(T) on a cluster against r²SCAN+rVV10": {"on_each_member's_sign": {"agree": 2, "disagree": 0}, "on_each_pair's_order": {"agree": 0, "disagree": 0, "too_close_to_tell": 1}, "mean_difference": 0.025, "mean_absolute_difference_as_percent_of_the_mean_size": 3.7, "mean_absolute_difference_in_changes_between_members_as_percent_of_their_mean_size": null}, "ωB97M-V on a cluster against r²SCAN+rVV10": {"on_each_member's_sign": {"agree": 2, "disagree": 0}, "on_each_pair's_order": {"agree": 0, "disagree": 0, "too_close_to_tell": 1}, "mean_difference": 0.035, "mean_absolute_difference_as_percent_of_the_mean_size": 5.2, "mean_absolute_difference_in_changes_between_members_as_percent_of_their_mean_size": null}}}]}